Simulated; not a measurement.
{"formula": "Ca3Ga2N4", "space_group": "C2/c", "property": "shifts of the vibrations at Γ with pressure", "method": {"name": "harmonic modes at Γ, from force constants by perturbation theory in r²SCAN, in cells with 2% less and more volume, with the shape and atoms relaxed", "program": "The DFT code, with our own scripts for the modes and their slopes", "known_error": "In our tests on 14 insulators without moments, half of 62 measured slopes, all under 10 cm⁻¹ per GPa, were met within 0.4, and nine in ten within 1.1."}, "notes": ["A Grüneisen parameter is −d ln ν/d ln V, and a slope is that times the frequency over the bulk modulus, both at zero pressure and 0 K.", "In our tests, two codes' Grüneisen parameters differed by up to 0.15 for lines above 170 cm⁻¹, and mostly by up to 0.4 for those from 90 to 150, and none under 90 was compared. For a line near 90 cm⁻¹ that pressure softens fast, they were −5.9 and −4.4.", "Polar modes are taken at their transverse frequencies.", "The cell's angles change too, so the axes' changes needn't add up to the volume's.", "The remaining notes are on the crystal's structure and ground state.", "The gap in r²SCAN is typically 20 to 30% too narrow, by our tests."], "structure": {"cell": {"a": 10.628, "b": 8.321, "c": 5.553, "beta": 91.19}, "sites": [["Ca", "4e", 0, 0.1016, 0.25], ["Ca", "8f", 0.1163, 0.3647, 0.5449], ["Ga", "8f", 0.203, 0.1192, 0.9054], ["N", "8f", 0.1178, 0.325, 0.0185], ["N", "8f", 0.158, 0.0812, 0.568]], "relaxed_in": "r²SCAN", "starting_structure": "a measured one from the Crystallography Open Database"}, "values": {"highest_mode_slope_cm-1_per_GPa": 7.4, "highest_mode_gruneisen_parameter": 1.27, "least_gruneisen_parameter_of_modes_from_50_cm-1": 0.68, "modes": [{"frequency_cm-1": 117, "symmetry": "Ag", "allowed_in": "Raman", "gruneisen_parameter": 2.3, "slope_cm-1_per_GPa": 2.3, "kinetic_energy_and_motion": "Ca 96%"}, {"frequency_cm-1": 125, "symmetry": "Bu", "allowed_in": "infrared", "gruneisen_parameter": 1.9, "slope_cm-1_per_GPa": 2.1, "kinetic_energy_and_motion": "Ca 73%, Ga 18%"}, {"frequency_cm-1": 127, "symmetry": "Bg", "allowed_in": "Raman", "gruneisen_parameter": 1.8, "slope_cm-1_per_GPa": 2.0, "kinetic_energy_and_motion": "Ca 71%, Ga 25%"}, {"frequency_cm-1": 131, "symmetry": "Ag", "allowed_in": "Raman", "gruneisen_parameter": 1.8, "slope_cm-1_per_GPa": 2.1, "kinetic_energy_and_motion": "Ga 55%, Ca 38%"}, {"frequency_cm-1": 137, "symmetry": "Au", "allowed_in": "infrared", "gruneisen_parameter": 2.3, "slope_cm-1_per_GPa": 2.7, "kinetic_energy_and_motion": "Ca 89%"}, {"frequency_cm-1": 143, "symmetry": "Bu", "allowed_in": "infrared", "gruneisen_parameter": 2.5, "slope_cm-1_per_GPa": 3.1, "kinetic_energy_and_motion": "Ca 56%, Ga 39%"}, {"frequency_cm-1": 162, "symmetry": "Ag", "allowed_in": "Raman", "gruneisen_parameter": 0.8, "slope_cm-1_per_GPa": 1.1, "kinetic_energy_and_motion": "Ga 85%"}, {"frequency_cm-1": 171, "symmetry": "Bg", "allowed_in": "Raman", "gruneisen_parameter": 1.92, "slope_cm-1_per_GPa": 2.8, "kinetic_energy_and_motion": "Ca 68%, Ga 30%"}, {"frequency_cm-1": 172, "symmetry": "Au", "allowed_in": "infrared", "gruneisen_parameter": 1.89, "slope_cm-1_per_GPa": 2.8, "kinetic_energy_and_motion": "Ca 50%, Ga 36%"}, {"frequency_cm-1": 177, "symmetry": "Au", "allowed_in": "infrared", "gruneisen_parameter": 0.84, "slope_cm-1_per_GPa": 1.3, "kinetic_energy_and_motion": "Ga 50%, Ca 44%"}, {"frequency_cm-1": 183, "symmetry": "Bu", "allowed_in": "infrared", "gruneisen_parameter": 1.4, "slope_cm-1_per_GPa": 2.2, "kinetic_energy_and_motion": "Ca 74%, Ga 20%"}, {"frequency_cm-1": 184, "symmetry": "Bg", "allowed_in": "Raman", "gruneisen_parameter": 1.68, "slope_cm-1_per_GPa": 2.7, "kinetic_energy_and_motion": "Ca 49%, Ga 40%"}, {"frequency_cm-1": 211, "symmetry": "Au", "allowed_in": "infrared", "gruneisen_parameter": 0.88, "slope_cm-1_per_GPa": 1.6, "kinetic_energy_and_motion": "Ca 52%, Ga 45%"}, {"frequency_cm-1": 211, "symmetry": "Bu", "allowed_in": "infrared", "gruneisen_parameter": 2.13, "slope_cm-1_per_GPa": 3.9, "kinetic_energy_and_motion": "Ca 61%, Ga 25%"}, {"frequency_cm-1": 216, "symmetry": "Bg", "allowed_in": "Raman", "gruneisen_parameter": 1.16, "slope_cm-1_per_GPa": 2.1, "kinetic_energy_and_motion": "Ca 54%, Ga 44%"}, {"frequency_cm-1": 225, "symmetry": "Au", "allowed_in": "infrared", "gruneisen_parameter": 2.1, "slope_cm-1_per_GPa": 4.1, "kinetic_energy_and_motion": "Ga 42%, Ca 33%, N 25%"}, {"frequency_cm-1": 231, "symmetry": "Bg", "allowed_in": "Raman", "gruneisen_parameter": 1.36, "slope_cm-1_per_GPa": 2.7, "kinetic_energy_and_motion": "Ca 59%, Ga 30%"}, {"frequency_cm-1": 233, "symmetry": "Ag", "allowed_in": "Raman", "gruneisen_parameter": 1.17, "slope_cm-1_per_GPa": 2.4, "kinetic_energy_and_motion": "Ca 67%, Ga 31%"}, {"frequency_cm-1": 248, "symmetry": "Ag", "allowed_in": "Raman", "gruneisen_parameter": 1.73, "slope_cm-1_per_GPa": 3.7, "kinetic_energy_and_motion": "Ca 62%, Ga 26%"}, {"frequency_cm-1": 258, "symmetry": "Bg", "allowed_in": "Raman", "gruneisen_parameter": 0.83, "slope_cm-1_per_GPa": 1.8, "kinetic_energy_and_motion": "N 60%, Ca 34%"}, {"frequency_cm-1": 264, "symmetry": "Bg", "allowed_in": "Raman", "gruneisen_parameter": 1.32, "slope_cm-1_per_GPa": 3.0, "kinetic_energy_and_motion": "Ca 45%, Ga 29%, N 25%"}, {"frequency_cm-1": 274, "symmetry": "Ag", "allowed_in": "Raman", "gruneisen_parameter": 1.58, "slope_cm-1_per_GPa": 3.7, "kinetic_energy_and_motion": "Ca 71%, Ga 15%"}, {"frequency_cm-1": 278, "symmetry": "Bu", "allowed_in": "infrared", "gruneisen_parameter": 1.9, "slope_cm-1_per_GPa": 4.5, "kinetic_energy_and_motion": "Ca 62%, Ga 21%, N 17%"}, {"frequency_cm-1": 294, "symmetry": "Bu", "allowed_in": "infrared", "gruneisen_parameter": 1.61, "slope_cm-1_per_GPa": 4.1, "kinetic_energy_and_motion": "Ca 56%, N 30%"}, {"frequency_cm-1": 296, "symmetry": "Au", "allowed_in": "infrared", "gruneisen_parameter": 1.65, "slope_cm-1_per_GPa": 4.2, "kinetic_energy_and_motion": "Ca 74%"}, {"frequency_cm-1": 299, "symmetry": "Bg", "allowed_in": "Raman", "gruneisen_parameter": 1.15, "slope_cm-1_per_GPa": 3.0, "kinetic_energy_and_motion": "Ga 51%, Ca 42%"}, {"frequency_cm-1": 304, "symmetry": "Ag", "allowed_in": "Raman", "gruneisen_parameter": 1.15, "slope_cm-1_per_GPa": 3.0, "kinetic_energy_and_motion": "Ca 38%, N 36%, Ga 27%"}, {"frequency_cm-1": 308, "symmetry": "Ag", "allowed_in": "Raman", "gruneisen_parameter": 0.71, "slope_cm-1_per_GPa": 1.9, "kinetic_energy_and_motion": "N 54%, Ga 24%, Ca 22%"}, {"frequency_cm-1": 319, "symmetry": "Bu", "allowed_in": "infrared", "gruneisen_parameter": 0.87, "slope_cm-1_per_GPa": 2.4, "kinetic_energy_and_motion": "N 51%, Ca 29%, Ga 19%"}, {"frequency_cm-1": 330, "symmetry": "Bg", "allowed_in": "Raman", "gruneisen_parameter": 0.88, "slope_cm-1_per_GPa": 2.5, "kinetic_energy_and_motion": "Ca 63%, Ga 24%"}, {"frequency_cm-1": 344, "symmetry": "Au", "allowed_in": "infrared", "gruneisen_parameter": 1.14, "slope_cm-1_per_GPa": 3.4, "kinetic_energy_and_motion": "N 95%"}, {"frequency_cm-1": 348, "symmetry": "Bu", "allowed_in": "infrared", "gruneisen_parameter": 0.76, "slope_cm-1_per_GPa": 2.3, "kinetic_energy_and_motion": "N 84%"}, {"frequency_cm-1": 366, "symmetry": "Ag", "allowed_in": "Raman", "gruneisen_parameter": 1.04, "slope_cm-1_per_GPa": 3.3, "kinetic_energy_and_motion": "N 85%"}, {"frequency_cm-1": 372, "symmetry": "Au", "allowed_in": "infrared", "gruneisen_parameter": 0.68, "slope_cm-1_per_GPa": 2.2, "kinetic_energy_and_motion": "N 63%, Ga 26%"}, {"frequency_cm-1": 375, "symmetry": "Bg", "allowed_in": "Raman", "gruneisen_parameter": 1.15, "slope_cm-1_per_GPa": 3.7, "kinetic_energy_and_motion": "N 86%"}, {"frequency_cm-1": 404, "symmetry": "Au", "allowed_in": "infrared", "gruneisen_parameter": 1.41, "slope_cm-1_per_GPa": 4.9, "kinetic_energy_and_motion": "N 81%, Ga 16%; stretches Ga–N"}, {"frequency_cm-1": 416, "symmetry": "Bu", "allowed_in": "infrared", "gruneisen_parameter": 1.46, "slope_cm-1_per_GPa": 5.2, "kinetic_energy_and_motion": "N 82%, Ga 16%; stretches Ga–N"}, {"frequency_cm-1": 425, "symmetry": "Bg", "allowed_in": "Raman", "gruneisen_parameter": 1.43, "slope_cm-1_per_GPa": 5.2, "kinetic_energy_and_motion": "N 96%; stretches Ga–N"}, {"frequency_cm-1": 453, "symmetry": "Ag", "allowed_in": "Raman", "gruneisen_parameter": 1.42, "slope_cm-1_per_GPa": 5.5, "kinetic_energy_and_motion": "N 91%; stretches Ga–N"}, {"frequency_cm-1": 458, "symmetry": "Bu", "allowed_in": "infrared", "gruneisen_parameter": 1.38, "slope_cm-1_per_GPa": 5.4, "kinetic_energy_and_motion": "N 78%, Ga 19%; stretches Ga–N"}, {"frequency_cm-1": 477, "symmetry": "Au", "allowed_in": "infrared", "gruneisen_parameter": 1.35, "slope_cm-1_per_GPa": 5.5, "kinetic_energy_and_motion": "N 89%; stretches Ga–N"}, {"frequency_cm-1": 496, "symmetry": "Bg", "allowed_in": "Raman", "gruneisen_parameter": 1.18, "slope_cm-1_per_GPa": 5.0, "kinetic_energy_and_motion": "N 90%; stretches Ga–N"}, {"frequency_cm-1": 511, "symmetry": "Ag", "allowed_in": "Raman", "gruneisen_parameter": 1.15, "slope_cm-1_per_GPa": 5.1, "kinetic_energy_and_motion": "N 92%; stretches Ga–N"}, {"frequency_cm-1": 546, "symmetry": "Bu", "allowed_in": "infrared", "gruneisen_parameter": 1.29, "slope_cm-1_per_GPa": 6.1, "kinetic_energy_and_motion": "N 93%; stretches Ga–N"}, {"frequency_cm-1": 566, "symmetry": "Bg", "allowed_in": "Raman", "gruneisen_parameter": 1.1, "slope_cm-1_per_GPa": 5.4, "kinetic_energy_and_motion": "N 97%; stretches Ga–N"}, {"frequency_cm-1": 570, "symmetry": "Au", "allowed_in": "infrared", "gruneisen_parameter": 1.1, "slope_cm-1_per_GPa": 5.4, "kinetic_energy_and_motion": "N 93%; stretches Ga–N"}, {"frequency_cm-1": 576, "symmetry": "Ag", "allowed_in": "Raman", "gruneisen_parameter": 1.08, "slope_cm-1_per_GPa": 5.3, "kinetic_energy_and_motion": "N 98%; stretches Ga–N"}, {"frequency_cm-1": 610, "symmetry": "Bu", "allowed_in": "infrared", "gruneisen_parameter": 1.35, "slope_cm-1_per_GPa": 7.1, "kinetic_energy_and_motion": "N 95%; stretches Ga–N"}, {"frequency_cm-1": 618, "symmetry": "Ag", "allowed_in": "Raman", "gruneisen_parameter": 1.4, "slope_cm-1_per_GPa": 7.4, "kinetic_energy_and_motion": "N 94%; stretches Ga–N"}, {"frequency_cm-1": 677, "symmetry": "Au", "allowed_in": "infrared", "gruneisen_parameter": 1.28, "slope_cm-1_per_GPa": 7.5, "kinetic_energy_and_motion": "N 99%; stretches Ga–N"}, {"frequency_cm-1": 682, "symmetry": "Bg", "allowed_in": "Raman", "gruneisen_parameter": 1.27, "slope_cm-1_per_GPa": 7.4, "kinetic_energy_and_motion": "N 97%; stretches Ga–N"}], "bulk_modulus_GPa": 116, "percent_change_of_axes_for_1_percent_of_volume": {"a": 0.29, "b": 0.31, "c": 0.41}}, "ground_state": {"method": "r²SCAN", "program": "dft", "energy_above_hull_meV_per_atom": 0, "magnetic_order": "none"}, "notes_on_the_results": {"notes": ["A separate calculation of its harmonic spectrum, by frozen waves, found no imaginary mode at its own wavevectors."]}, "run_times": {"this_property": ["r²SCAN relaxation in a fixed cell, 9 runs (18 atoms, 180 k-points): from 10 s (1 step) to 20 s (4 steps) on 16 vCPUs (AMD EPYC), summing to 2.4 min.", "r²SCAN DFPT Γ-point phonons with their ground state, 3 runs (18 atoms, 72 k-points): 32 to 36 s each on 16 vCPUs (AMD EPYC), summing to 1.7 min.", "Together these used 64 vCPU-minutes."]}}